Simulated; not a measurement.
{"formula": "Ba2YCu3O6F", "space_group": "Pmmm", "property": "phonon spectrum", "method": {"name": "harmonic phonons by finite displacements in r²SCAN", "program": "Our DFT code for the forces and phonopy 4.13 for the interpolation, with our own scripts for the force constants and sums", "known_error": "In our tests of r²SCAN, 11 of 136 crystals with a measured structure had an imaginary mode, and in 7 crystals whose lowest mode was at 20i to 73i cm⁻¹, VASP's lay within 9 cm⁻¹ of it."}, "notes": ["The force constants are from frozen waves at 8 distinct wavevectors, on a superlattice that is at least 7 Å across.", "The LO–TO splitting is from Born charges and ε∞ found by perturbation theory in our DFT code with PBEsol+U, on the crystal as relaxed in PBEsol+U, with a U of 7 eV on Cu, so the longitudinal modes and the highest frequency are less sure than the rest.", "The optical frequencies at Γ are without the shift of the longitudinal modes.", "The zone's boundary is listed only where a wave doubles the cell.", "The dispersion's lines are in the reciprocal axes of the conventional cell, and run from Γ up to the wave that doubles the primitive cell. A point with * is interpolated, which is least sure for the lowest branches, and can make a real mode imaginary. At ζ = 0 the longitudinal modes have their shift for that direction. On a superlattice under 10 Å across, a low mode with * can be off by half or more, as one was in our test of HfVGe.", "A negative frequency is an imaginary one.", "Wavevectors q are in the reciprocal axes of the conventional cell.", "The remaining notes are on the crystal's structure and ground state.", "r²SCAN binds monovalent Cu in oxides too weakly against divalent Cu and the metal, by about 0.1 eV for each Cu atom in our test against measurement. So it makes Cu₂O unstable against CuO and Cu, though the real one is stable.", "r²SCAN can choose the wrong magnetic order, or give one to a crystal that really has none."], "caution": "Some of these results are doubtful; see the notes after them.", "values": {"has_imaginary_modes": true, "most_imaginary_frequency_cm-1": -38, "most_imaginary_at": "q = (0, 1/2, 0)", "highest_frequency_cm-1": 663, "optical_frequencies_at_gamma_cm-1": [54, 63, 66, 75, 81, 94, 120, 123, 133, 134, 134, 137, 138, 167, 177, 179, 194, 209, 248, 270, 279, 306, 318, 337, 339, 342, 351, 380, 437, 457, 516, 523, 525, 594, 611, 618], "highest_longitudinal_frequency_at_gamma_cm-1": 663, "frequencies_at_zone_boundary_cm-1": {"q = (0, 1/2, 0)": [-38, 75, 76, 84, 93, 96, 103, 127, 135, 136, 137, 158, 167, 171, 183, 192, 198, 216, 232, 242, 252, 252, 254, 266, 324, 327, 342, 346, 351, 364, 406, 416, 437, 458, 469, 519, 562, 597, 608], "q = (0, 1/2, 1/2)": [-38, 75, 76, 81, 86, 99, 108, 126, 135, 142, 145, 150, 168, 172, 186, 188, 198, 217, 224, 244, 248, 249, 261, 266, 327, 328, 344, 345, 346, 364, 406, 419, 435, 457, 471, 516, 564, 597, 608], "q = (0, 0, 1/2)": [25, 38, 39, 40, 54, 66, 70, 83, 85, 119, 127, 133, 133, 134, 138, 167, 167, 174, 182, 195, 212, 248, 270, 279, 306, 318, 337, 342, 351, 380, 427, 437, 457, 516, 523, 525, 611, 618, 618], "q = (1/2, 1/2, 1/2)": [50, 94, 95, 96, 98, 115, 115, 121, 126, 133, 139, 146, 158, 168, 168, 170, 204, 204, 207, 227, 252, 263, 272, 296, 297, 314, 329, 334, 340, 342, 343, 396, 406, 422, 502, 504, 551, 595, 611], "q = (1/2, 1/2, 0)": [52, 86, 98, 98, 103, 113, 114, 121, 126, 133, 139, 143, 158, 168, 169, 171, 191, 204, 222, 229, 250, 260, 272, 296, 298, 314, 330, 333, 340, 342, 343, 396, 406, 422, 502, 504, 549, 601, 606], "q = (1/2, 0, 1/2)": [72, 72, 75, 76, 85, 100, 115, 117, 124, 125, 125, 147, 152, 161, 188, 191, 212, 218, 271, 275, 283, 284, 297, 300, 301, 324, 333, 333, 347, 367, 393, 458, 458, 489, 500, 503, 546, 568, 592], "q = (1/2, 0, 0)": [75, 75, 76, 81, 85, 99, 101, 117, 121, 125, 127, 148, 150, 165, 187, 192, 203, 219, 270, 282, 284, 287, 297, 300, 310, 319, 324, 333, 346, 374, 389, 458, 459, 489, 500, 503, 543, 581, 582]}, "dispersion_cm-1": {"(ζ, 0, 0)": {"ζ = 0": [0, 0, 0, 54, 64, 66, 75, 82, 94, 120, 123, 133, 134, 137, 138, 143, 167, 177, 193, 194, 209, 270, 272, 279, 306, 318, 337, 339, 342, 380, 400, 437, 457, 516, 523, 525, 594, 611, 663], "ζ = 1/4*": [52, 62, 69, 71, 73, 91, 105, 115, 119, 123, 127, 128, 154, 160, 161, 170, 175, 205, 223, 235, 251, 278, 283, 293, 305, 310, 316, 337, 342, 388, 394, 433, 457, 504, 508, 513, 562, 606, 635], "ζ = 1/2": [75, 75, 76, 81, 85, 99, 101, 117, 121, 125, 127, 148, 150, 165, 187, 192, 203, 219, 270, 282, 284, 287, 297, 300, 310, 319, 324, 333, 346, 374, 389, 458, 459, 489, 500, 503, 543, 581, 582]}, "(0, ζ, 0)": {"ζ = 0": [0, 0, 0, 54, 63, 66, 75, 81, 94, 123, 127, 133, 133, 134, 137, 138, 177, 179, 182, 194, 209, 248, 270, 279, 310, 337, 339, 342, 351, 378, 380, 437, 463, 516, 525, 561, 594, 611, 618], "ζ = 1/4*": [34, 57, 66, 68, 69, 87, 109, 113, 125, 128, 131, 142, 154, 160, 172, 180, 182, 196, 197, 211, 212, 217, 256, 274, 333, 335, 338, 340, 372, 383, 397, 414, 420, 493, 509, 541, 576, 604, 613], "ζ = 1/2": [-38, 75, 76, 84, 93, 96, 103, 127, 135, 136, 137, 158, 167, 171, 183, 192, 198, 216, 232, 242, 252, 252, 254, 266, 324, 327, 342, 346, 351, 364, 406, 416, 437, 458, 469, 519, 562, 597, 608]}, "(0, 0, ζ)": {"ζ = 0": [0, 0, 0, 54, 63, 66, 75, 81, 98, 120, 123, 133, 133, 134, 137, 165, 167, 177, 179, 195, 213, 248, 270, 279, 306, 318, 337, 342, 351, 380, 437, 439, 457, 516, 523, 525, 611, 618, 621], "ζ = 1/4*": [15, 20, 31, 48, 56, 65, 82, 82, 88, 119, 126, 133, 133, 134, 138, 166, 167, 175, 181, 195, 212, 248, 270, 279, 306, 318, 337, 342, 351, 380, 432, 439, 457, 516, 523, 525, 611, 618, 620], "ζ = 1/2": [25, 38, 39, 40, 54, 66, 70, 83, 85, 119, 127, 133, 133, 134, 138, 167, 167, 174, 182, 195, 212, 248, 270, 279, 306, 318, 337, 342, 351, 380, 427, 437, 457, 516, 523, 525, 611, 618, 618]}}, "density_of_states": {"bin_width_cm-1": 40, "percent_of_modes": [1, 7, 12, 14, 9, 9, 8, 6, 9, 4, 5, 4, 5, 2, 2, 4, 0], "percent_imaginary": 0.3}, "mean_frequency_cm-1": null, "zero_point_energy_meV_per_atom": null, "vibrational_entropy_J_per_K_mol_atoms": null, "isochoric_heat_capacity_J_per_K_mol_atoms": null}, "structure": {"cell": {"a": 3.802, "b": 3.937, "c": 11.857}, "sites": [["Ba", "2q", 0, 0, 0.305], ["Y", "1a", 0, 0, 0], ["Cu", "1h", 0.5, 0.5, 0.5], ["Cu", "2t", 0.5, 0.5, 0.1371], ["O", "2r", 0, 0.5, 0.1195], ["O", "2s", 0.5, 0, 0.1217], ["O", "2t", 0.5, 0.5, 0.3439], ["F", "1d", 0.5, 0, 0.5]], "relaxed_in": "r²SCAN", "starting_structure": "a calculated one from the Alexandria database"}, "ground_state": {"method": "r²SCAN", "program": "our DFT code", "energy_above_hull_meV_per_atom": 65, "magnetic_order": "antiferromagnetic"}, "notes_on_the_results": {"notes": ["There are imaginary modes at 2 of the 8 wavevectors that were calculated. The lowest calculated mode is 38i cm⁻¹ at q = (0, 1/2, 0). It has 99% of its kinetic energy on F, and moves the atoms mostly along a. F moves furthest. So the crystal would distort at 0 K, unless zero-point motion prevents it. Heat can make such a structure stable, which harmonic phonons can't show.", "The sums over the modes don't count as values, since they need every mode to be real. With every imaginary mode, which is 0.3% of all, taken as a real one of the same size, the sums over the zone give a mean frequency of 265 cm⁻¹, a zero-point energy of 49.2 meV per atom, and at 298 K an entropy of 25.9 and a heat capacity of 21.2 J/(K·mol of atoms).", "The forces are those of its calculated antiferromagnetic order at 0 K.", "The remaining notes are on the crystal's structure and ground state.", "Without a U, the gap in r²SCAN of a compound with moments on an open d shell can be several times too narrow."]}, "run_times": {"this_property": ["Our DFT code, r²SCAN single point, 65 runs (spin-polarised): from 46 s (26 atoms, 144 k-points) to 7.0 min (52 atoms, 72 k-points) on 16 vCPUs (Intel Xeon), summing to 3.7 h.", "Our DFT code, PBEsol+U single point, 2 runs (26 atoms, 25 k-points, spin-polarised): 34 to 35 s each on 4 vCPUs (Intel Xeon).", "Our DFT code, PBEsol+U single point, 2 runs (26 atoms, spin-polarised): 19 s (100 k-points) and 34 s (200 k-points) on 16 vCPUs (Intel Xeon).", "Our DFT code, PBEsol+U search for the lowest filling of the orbitals (26 atoms, 9 k-points, spin-polarised, light settings): 48 s on 4 vCPUs (Intel Xeon).", "Our DFT code, PBEsol+U relaxation (26 atoms, 48 k-points, spin-polarised, 6 steps): 36 s on 16 vCPUs (Intel Xeon).", "Our DFT code, PBEsol+U single point with band energies, 2 runs (26 atoms, 100 k-points, spin-polarised): 31 s (bands at 15 k-points) and 41 s (bands at 77 k-points) on 16 vCPUs (Intel Xeon).", "Our DFT code, PBEsol+U DFPT permittivity and Born charges with their ground state (26 atoms, 64 k-points, further k-points of its own for the field's response, spin-polarised): 4.1 min on 16 vCPUs (Intel Xeon).", "phonopy, phonon spectrum and thermal properties from given force constants (13 atoms): 3 s on 4 vCPUs (AMD EPYC).", "phonopy, phonon density of states from given force constants (13 atoms): 2 s on 4 vCPUs (AMD EPYC).", "phonopy, phonon dispersion from given force constants (13 atoms): 2 s on 4 vCPUs (AMD EPYC).", "Together these used 61 vCPU-hours."]}}